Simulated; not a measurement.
{"material": "amorphous B₇₅C₂₅ at 2.487 g/cm³", "family": "covalent amorphous films", "design": {"base": "B", "second": "C", "second_percent": 25, "third": null, "third_percent": 0, "fourth": null, "fourth_percent": 0, "packing": 93}, "nominal_atomic_percent": {"B": 75.0, "C": 25.0}, "method": "One cell of this glass, which learned potentials quenched from the melt and DFT then relaxed. One cell's values scatter about the glass's. Springs hindered gas molecules from forming while it was hot, and where there is Si they also hinder any O from bonding to C or H. The density is an input. So fast a quench leaves far more dangling bonds than a real film has, and the composition may really crystallise or unmix. VASP then calculated the cells in r²SCAN+rVV10 at one k-point, without spin. A cell counts as relaxed if no force is over 0.15 eV/Å. A learned potential proposes how the ions follow a strain or a field, and directions in which it slides are pinned. That can leave one cell's modulus a fifth too high. The moduli are Voigt's averages, an upper bound. Neighbours are counted within 0.4 Å of the sum of their covalent radii but not across four-membered rings, and their means are over the atoms other than hydrogen. The mean bond length averages each kind of bond's median, and leaves out bonds to hydrogen. The formation energy is from the elements' crystals and molecules, whose runs had their own cutoff and k-meshes, with no correction. The electrons' responses are plain r²SCAN's. The spectrum is of independent electrons on a finer mesh, with the empty bands raised by HSE06's shift. The index is at 633 nm, from ε∞ in a finite field, with that spectrum's dispersion. A defect's absorption can pull a cell's index below √ε∞.", "check_against_measurements": {"summary": "Against measurements on deposited films, at their measured densities, this method's mean error, and its root-mean-square error in a change, were: Young's modulus 15% high and 31% (9 cases, and 4 with no value); index 31% high and 76% (10 cases, and 7 with no value); dielectric constant κ 4% low and 23% (13 cases, and 1 with no value). Over amorphous materials of all sorts, they were 1% high and 2% for 50 bond lengths, and 1% high and 13% for 53 coordination numbers. The index did no better than predicting no change. No formation energy or thermal conductivity was compared.", "properties": {"Young's modulus": {"bar": "missed, with an error in a change of 31%, against a bar of 22% and 143% for predicting no change", "least_change_taken_as_resolved": "37%"}, "dielectric constant κ": {"bar": "missed, with an error in a change of 23%, against a bar of 15% and 40% for predicting no change", "least_change_taken_as_resolved": "27%"}, "mean bond length": {"bar": "missed, with an error in a change of 2.7% among films, against a bar of 2% and 22% for predicting no change", "least_change_taken_as_resolved": "4%"}, "mean coordination number": {"bar": "missed, with an error in a change of 13% (15% among films), against a bar of 10% and 69% for predicting no change", "least_change_taken_as_resolved": "17%"}}, "failed": {"refractive index": "an error in a change of 76%, against a bar of 3.5% and 18% for predicting no change"}}, "atoms_in_the_cell": {"B": 76, "C": 25}, "density_g_per_cm3": 2.487, "youngs_modulus_gpa": 389.502, "mean_coordination": 5.307, "mean_bond_length_angstrom": 1.739, "formation_energy_ev_per_atom": 0.296, "pressure_gpa": -5.095, "bulk_modulus_gpa": 209.425, "shear_modulus_gpa": 163.653, "failures": [], "structure_from_the_learned_potential": {"cubic_cell_side_angstrom": 9.082, "positions_angstrom": {"B": [[8.752, 1.2, 5.83], [8.889, 7.502, 6.956], [3.766, 1.784, 2.609], [5.297, 6.725, 1.332], [6.244, 7.813, 5.428], [2.274, 6.848, 3.124], [6.408, 7.036, 3.756], [5.065, 4.363, 3.988], [1.26, 5.129, 3.994], [8.893, 7.208, 1.842], [2.869, 4.787, 8.112], [3.503, 4.685, 1.968], [8.073, 2.129, 0.181], [1.032, 4.11, 7.932], [8.756, 4.676, 3.354], [5.993, 0.231, 0.434], [1.02, 5.851, 1.085], [8.349, 5.742, 6.218], [2.524, 8.549, 2.419], [8.54, 5.379, 1.686], [4.79, 6.191, 8.002], [4.996, 1.593, 1.041], [2.924, 5.762, 0.539], [1.262, 3.729, 6.116], [4.747, 4.336, 6.05], [5.333, 3.177, 0.341], [7.169, 6.89, 6.748], [7.862, 0.94, 4.267], [5.724, 1.776, 4.749], [2.463, 0.461, 7.268], [8.861, 5.97, 4.522], [4.267, 2.562, 5.763], [7.162, 2.041, 5.748], [7.857, 8.409, 5.929], [1.786, 8.722, 8.736], [0.099, 8.257, 8.568], [1.521, 0.792, 3.419], [3.535, 3.688, 4.833], [2.786, 2.854, 1.483], [0.655, 2.646, 9.057], [0.87, 0.919, 8.168], [1.49, 7.619, 6.038], [6.962, 3.43, 0.875], [3.88, 2.356, 8.927], [2.898, 7.002, 4.879], [6.8, 5.996, 5.274], [1.741, 2.225, 7.291], [7.846, 6.193, 3.127], [5.14, 1.253, 6.438], [7.133, 0.965, 8.303], [4.26, 9.024, 7.336], [4.579, 2.717, 3.857], [8.686, 7.557, 3.674], [6.7, 7.516, 0.377], [3.723, 4.009, 0.407], [8.476, 0.25, 7.322], [3.78, 7.619, 3.391], [1.139, 7.007, 4.399], [6.69, 2.737, 8.294], [3.173, 5.577, 5.703], [3.611, 0.267, 3.529], [5.37, 4.686, 1.237], [3.418, 8.19, 9.005], [3.611, 1.765, 7.342], [8.336, 3.886, 8.392], [1.3, 7.106, 7.818], [7.492, 1.999, 1.871], [0.923, 4.459, 2.168], [5.192, 8.085, 8.556], [7.37, 8.468, 4.27], [6.44, 5.814, 0.235], [8.672, 3.112, 5.598], [7.605, 0.502, 0.924], [6.738, 3.418, 4.659], [0.997, 8.043, 2.945], [5.263, 1.076, 3.199]], "C": [[6.227, 6.812, 8.003], [8.408, 2.069, 3.198], [0.718, 1.938, 2.657], [3.423, 1.381, 1.071], [5.071, 6.809, 2.9], [2.181, 4.468, 5.083], [4.079, 6.819, 0.238], [4.853, 5.193, 2.679], [2.219, 5.568, 2.154], [3.554, 8.626, 4.992], [4.796, 8.642, 5.897], [8.168, 3.386, 3.994], [1.319, 0.977, 5.027], [8.836, 4.307, 6.795], [6.431, 1.809, 7.112], [8.169, 8.1, 0.741], [2.139, 9.056, 5.805], [6.216, 0.966, 1.876], [3.954, 5.265, 7.061], [2.771, 0.023, 0.955], [1.562, 5.681, 8.589], [7.674, 4.822, 0.489], [6.038, 4.655, 5.255], [1.231, 2.915, 1.654], [0.991, 2.178, 5.823]]}}, "structure_relaxed_by_dft": {"cubic_cell_side_angstrom": 9.082, "positions_angstrom": {"B": [[8.749, 1.172, 5.802], [8.931, 7.496, 6.946], [3.732, 1.711, 2.597], [5.327, 6.773, 1.348], [6.241, 7.816, 5.464], [2.289, 6.838, 3.164], [6.416, 7.027, 3.789], [5.003, 4.324, 4.006], [1.299, 5.155, 3.998], [8.913, 7.19, 1.84], [2.861, 4.786, 8.128], [3.543, 4.754, 1.982], [8.068, 2.08, 0.17], [1.062, 4.109, 7.937], [8.78, 4.69, 3.368], [5.966, 0.245, 0.454], [1.037, 5.866, 1.109], [8.312, 5.717, 6.186], [2.545, 8.52, 2.406], [8.557, 5.374, 1.699], [4.798, 6.179, 8.013], [4.993, 1.598, 0.979], [2.943, 5.756, 0.543], [1.28, 3.739, 6.141], [4.735, 4.355, 6.045], [5.326, 3.197, 0.33], [7.159, 6.863, 6.749], [7.892, 0.955, 4.207], [5.673, 1.895, 4.689], [2.443, 0.496, 7.245], [8.886, 5.959, 4.528], [4.241, 2.513, 5.711], [7.129, 2.026, 5.735], [7.911, 8.345, 5.904], [1.783, 8.715, 8.729], [0.082, 8.243, 8.542], [1.486, 0.758, 3.395], [3.511, 3.736, 4.869], [2.757, 2.804, 1.334], [0.639, 2.657, 9.039], [0.859, 0.897, 8.116], [1.441, 7.588, 6.054], [6.955, 3.406, 0.862], [3.873, 2.392, 8.907], [2.889, 7.099, 4.919], [6.741, 5.996, 5.258], [1.764, 2.241, 7.3], [7.859, 6.19, 3.135], [5.137, 1.224, 6.384], [7.111, 0.945, 8.318], [4.191, 9.011, 7.379], [4.361, 2.68, 3.857], [8.686, 7.549, 3.7], [6.732, 7.502, 0.352], [3.704, 4.026, 0.425], [8.452, 0.274, 7.3], [3.806, 7.607, 3.385], [1.148, 7.0, 4.414], [6.671, 2.683, 8.294], [3.076, 5.73, 5.825], [3.623, 0.255, 3.517], [5.485, 4.68, 1.243], [3.429, 8.189, 8.96], [3.592, 1.805, 7.316], [8.382, 3.924, 8.408], [1.297, 7.103, 7.835], [7.515, 1.997, 1.835], [0.941, 4.451, 2.164], [5.196, 8.048, 8.607], [7.399, 8.485, 4.31], [6.443, 5.799, 0.256], [8.683, 3.106, 5.582], [7.593, 0.469, 0.916], [6.821, 3.425, 4.736], [1.004, 8.043, 2.968], [5.292, 1.11, 3.183]], "C": [[6.235, 6.825, 8.01], [8.428, 2.069, 3.179], [0.728, 1.916, 2.619], [3.422, 1.356, 1.06], [5.098, 6.807, 2.901], [2.188, 4.537, 5.147], [4.101, 6.803, 0.256], [4.897, 5.171, 2.677], [2.231, 5.54, 2.22], [3.572, 8.679, 4.987], [4.809, 8.688, 5.936], [8.197, 3.389, 3.985], [1.272, 0.965, 5.018], [8.817, 4.3, 6.819], [6.402, 1.771, 7.107], [8.183, 8.084, 0.73], [2.142, 9.035, 5.796], [6.208, 1.013, 1.889], [3.952, 5.295, 7.059], [2.77, 9.072, 0.932], [1.579, 5.699, 8.631], [7.688, 4.82, 0.485], [6.034, 4.63, 5.283], [1.234, 2.915, 1.618], [0.983, 2.193, 5.814]]}}, "run_times": ["melt and quenches on learned NEPs in LAMMPS, and an anneal on PET-MAD-S 1.6, 6 runs (99 to 101 atoms): 3,976 to 6,648 s each on 4 vCPUs (AMD EPYC, Intel Xeon).", "r²SCAN+rVV10 relaxation in VASP, 6 runs (99 to 101 atoms): 394 to 711 s each on 16 vCPUs (AMD EPYC, Intel Xeon).", "r²SCAN response to a field in VASP, with no result, 3 runs: 1,580 to 2,939 s each on 16 vCPUs (AMD EPYC, Intel Xeon).", "r²SCAN+rVV10 elastic constants in VASP, 6 runs (99 to 101 atoms): 487 to 1,316 s each on 16 vCPUs (AMD EPYC, Intel Xeon).", "HSE06 levels in VASP, 4 runs (99 to 101 atoms): 51 to 86 s each on 16 vCPUs (AMD EPYC).", "r²SCAN optical spectrum in VASP, 4 runs (99 to 101 atoms): 162 to 529 s each on 16 vCPUs (AMD EPYC, Intel Xeon).", "r²SCAN response to a field in VASP (99 atoms): 614 s on 16 vCPUs (AMD EPYC).", "r²SCAN+rVV10 force constants in VASP (99 atoms): 452 s on 16 vCPUs (Intel Xeon)."]}